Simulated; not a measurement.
{"formula": "Na7In3Se8", "space_group": "P-1", "property": "Bader charges", "method": {"name": "r²SCAN+rVV10, with Bader's analysis of the density", "program": "our DFT code", "known_error": "In our tests on over 100 crystals, our DFT code's and VASP's mean charges of an element differed by 0.01 e in the median, and by about 0.3 e at most, in perchlorates, where our DFT code's match a calculation with all the electrons."}, "notes": ["Sites are numbered by element in the order of the structure's list, and are given only where an element's atoms differ by 0.05 e or more.", "A Bader charge is not an oxidation state: in a salt it's usually smaller, and in an alloy it also counts how the atoms share the space.", "Our own script averages the atoms' charges, and gives any maximum of the density on a bond between two like atoms of a non-metal or metalloid to those atoms.", "The remaining notes are on the crystal's structure and ground state.", "The gap in r²SCAN+rVV10 is typically 20 to 30% too narrow, by our tests."], "values": {"mean_charges_e": {"Na": 0.85, "In": 1.11, "Se": -1.16}, "charges_of_unlike_sites_e": {"Se1": -1.24, "Se2": -1.23, "Se3": -1.09, "Se4": -1.24, "Se5": -1.09, "Se6": -1.24, "Se7": -1.07, "Se8": -1.08}, "mean_basin_volumes_Å3": {"Na": 10.0, "In": 20.6, "Se": 41.6}}, "structure": {"cell": {"a": 6.619, "b": 10.401, "c": 13.484, "alpha": 91.66, "beta": 90.17, "gamma": 90.33}, "sites": [["Na", "2i", 0.0163, 0.3771, 0.134], ["Na", "2i", 0.0215, 0.1401, 0.3762], ["Na", "2i", 0.2201, 0.89, 0.2263], ["Na", "2i", 0.2324, 0.3855, 0.7342], ["Na", "2i", 0.249, 0.6371, 0.4801], ["Na", "2i", 0.2421, 0.129, 0.983], ["Na", "2i", 0.3499, 0.3732, 0.3214], ["In", "2i", 0.3626, 0.6179, 0.0662], ["In", "2i", 0.3643, 0.1128, 0.5737], ["In", "2i", 0.372, 0.8447, 0.8055], ["Se", "2i", 0.2272, 0.6615, 0.6962], ["Se", "2i", 0.2393, 0.6148, 0.2444], ["Se", "2i", 0.242, 0.8344, 0.9924], ["Se", "2i", 0.2432, 0.3337, 0.5228], ["Se", "2i", 0.247, 0.0774, 0.7567], ["Se", "2i", 0.2458, 0.1572, 0.1931], ["Se", "2i", 0.2465, 0.9222, 0.4525], ["Se", "2i", 0.2472, 0.4185, 0.9532]], "relaxed_in": "r²SCAN+rVV10", "starting_structure": "a measured one from the Crystallography Open Database"}, "ground_state": {"method": "r²SCAN+rVV10", "program": "our DFT code", "energy_above_hull_meV_per_atom": 1, "magnetic_order": "none"}, "run_times": {"this_property": ["Our DFT code, r²SCAN+rVV10 single point with Bader charges (36 atoms, 48 k-points): 59 s on 16 vCPUs (AMD EPYC)."]}}